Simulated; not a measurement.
{"formula": "NaAgV2O4F4", "space_group": "P2/c", "property": "spin–orbit splittings at the band edges", "method": {"name": "r²SCAN with spin–orbit coupling", "program": "dft", "known_error": "In our tests on 11 semiconductors with no atom heavier than tellurium, r²SCAN's split-off energies were typically 5% under the measured ones (in Carrier and Wei, arXiv:cond-mat/0403409), while its gaps are usually too narrow, and its spin splittings have had only one test against measurement (Sakano et al., arXiv:1205.3005)."}, "notes": ["The bands, and so the gap, were made self-consistent with spin–orbit coupling, with no atom moved.", "The crystal has an inversion, which with time reversal keeps every level twofold, so no band's spins are split.", "Coordinates of k are in the reciprocal axes of the conventional cell.", "The remaining notes are on the crystal's structure and ground state.", "r²SCAN puts Cu's and Ag's filled d levels too high, so such a compound's gap is typically 0.8 to 1.5 eV too narrow, and can close."], "values": {"r²SCAN_gap_without_the_coupling_eV": 1.98, "r²SCAN_gap_with_the_coupling_eV": 1.94, "valence_top_at": "near k = (0.5, 0, 0.33)", "conduction_bottom_at": "near k = (0.33, 0.5, −0.25)", "valence_spin_splitting_meV": 0, "valence_spin_splitting_coefficient_α_eV_Å": 0, "conduction_spin_splitting_meV": 0, "conduction_spin_splitting_coefficient_α_eV_Å": 0}, "structure": {"cell": {"a": 10.233, "b": 5.845, "c": 4.943, "beta": 88.66}, "sites": [["Na", "2e", 0, 0.1749, 0.25], ["Ag", "2f", 0.5, 0.1764, 0.25], ["V", "4g", 0.263, 0.3395, 0.7542], ["O", "4g", 0.3369, 0.4037, 0.063], ["O", "4g", 0.3609, 0.1503, 0.6248], ["F", "4g", 0.1319, 0.1496, 0.8796], ["F", "4g", 0.1411, 0.3945, 0.4647]], "relaxed_in": "r²SCAN", "starting_structure": "a measured one from the Crystallography Open Database"}, "ground_state": {"method": "r²SCAN", "program": "dft", "energy_above_hull_meV_per_atom": 0, "magnetic_order": "none"}, "notes_on_the_results": {"notes": ["Without the coupling, neither edge is a threefold level that lies clear of the other bands, so no split-off energy is given."]}, "run_times": {"this_property": ["r²SCAN+SOC single point with band energies (24 atoms, 36 k-points, with a search for the band edges over many further k-points): 26 s on 16 vCPUs (AMD EPYC)."]}}